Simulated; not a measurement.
{"formula": "Li4BiNiO6", "space_group": "C2", "property": "orbital make-up of the electronic states", "method": {"name": "r²SCAN+U (U = 2.4 eV on Ni), with Löwdin's projections of the states", "program": "our DFT code", "known_error": "In our tests on eleven compounds of Cr to Ni, VASP's U, which acts on other orbitals than our DFT code's, gave the d states 1 to 9 points more of the valence edge, in one made the lowest empty state another band's, and moved the d states' centre up by up to 0.4 eV and the anion's p down by up to 0.6 in the five where those were compared, while another choice of orbitals often changes a share by 10 to 60% of itself."}, "notes": ["Our DFT code projects the states on free atoms' orbitals, made orthogonal by Löwdin's method, and our own script averages over energy, so counts and shares are approximate.", "A shell's centre is the mean energy of the middle 80% of its filled states, over all its element's atoms, and its marks are the means around their 10% and 90% points. Its count includes its share of the bonds, so a formally empty shell has one too.", "What a shell has below the lowest energy that is counted, as in the 2s bands of N, O and F, is left out, so its count can be short.", "Energies are from the valence-band top, and states are counted down to −12 eV, or −17 for Bi 6s. A shell may have gaps between its marks, so its centre is a mean and needn't be a level. Weight in a distant band can pull a mark far out, and the centre too.", "The U lowers the filled states of the shell that it acts on and raises the empty ones, so these figures depend on its size.", "The shares of the highest filled and the lowest empty state are means over any states that are degenerate with them. Those within 0.3 eV can differ, since a flatter band nearby can outweigh that state.", "The rest of the states lies in shells that aren't named, such as most elements' outer s, or in no orbital, as between the atoms. Most metals' empty p shells aren't projected on, so their neighbours' counts and shares take in part of that weight.", "These states are calculated without spin–orbit coupling, which would split Bi 6p.", "The remaining notes are on the crystal's structure and ground state.", "In our tests on oxides, the gap in r²SCAN with a U missed measured ones by 0.5 eV on average, and was about as often too wide as too narrow.", "r²SCAN+U can choose the wrong magnetic order, or give one to a crystal that really has none."], "caution": "The crystal's structure or ground state is in some doubt; see the notes after the results.", "structure": {"cell": {"a": 5.133, "b": 9.134, "c": 5.103, "beta": 107.76}, "sites": [["Li", "2a", 0, 0, 0], ["Li", "2a", 0, 0.3136, 0], ["Li", "2a", 0, 0.6878, 0], ["Li", "2b", 0, 0.1636, 0.5], ["Bi", "2b", 0, 0.4997, 0.5], ["Ni", "2b", 0, 0.8293, 0.5], ["O", "4c", 0.2313, 0.8321, 0.277], ["O", "4c", 0.2328, 0.6664, 0.7418], ["O", "4c", 0.2428, 0.9802, 0.7416]], "relaxed_in": "r²SCAN+U (U = 2.4 eV on Ni)", "starting_structure": "a calculated one from the Open Quantum Materials Database"}, "values": {"filled_shells": {"Bi 6s": {"electrons_per_atom": 1.0, "centre_eV": -9.25, "lower_mark_eV": -9.3, "upper_mark_eV": -7.7}, "Bi 6p": {"electrons_per_atom": 1.1, "centre_eV": -4.7, "lower_mark_eV": -5.6, "upper_mark_eV": -2.6}, "Ni 3d": {"electrons_per_atom": 8.1, "centre_eV": -3.46, "lower_mark_eV": -5.4, "upper_mark_eV": -1.3}, "O 2p": {"electrons_per_atom": 5.1, "centre_eV": -2.69, "lower_mark_eV": -5.2, "upper_mark_eV": -1.1}}, "shares_within_0.3_eV_of_the_valence_band_top_percent": {"O 2p": 73, "Ni 3d": 23, "Bi 6p": 1, "the rest": 3}, "shares_within_0.3_eV_of_the_conduction_band_bottom_percent": {"O 2p": 55, "Ni 3d": 40, "Bi 6p": 1, "the rest": 4}, "shares_of_the_highest_filled_state_percent": {"O 2p": 75, "Ni 3d": 23, "the rest": 2}, "shares_of_the_lowest_empty_state_percent": {"O 2p": 51, "Ni 3d": 41, "Bi 6p": 1, "the rest": 6}}, "ground_state": {"method": "r²SCAN+U", "program": "our DFT code", "energy_above_hull_meV_per_atom": 6, "magnetic_order": "antiferromagnetic", "kind_of_order_is_decided_in_this_method": false}, "notes_on_the_results": {"notes": ["The remaining notes are on the crystal's structure and ground state.", "The magnetic order is undecided, since the lowest states are too close to rank with confidence.", "The gap depends on the order: in r²SCAN+U and on the same k-points, another state, with a net moment of 1.0 μB per formula unit, has a gap that is 0.26 eV narrower.", "The electrons with a U may settle in several states, and this is the lowest that a search found in this cell."]}, "run_times": {"this_property": ["Our DFT code, r²SCAN+U single point with density of states (24 atoms, 144 k-points, 924-point k-mesh for the density of states, spin-polarised): 2.0 min on 16 vCPUs (AMD EPYC)."]}}